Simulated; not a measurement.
{"formula": "C13H15ClN2O6", "space_group": "P2_1", "property": "band gap", "method": {"name": "HSE06, without phonons or spin–orbit coupling, but for the values that name the coupling", "program": "dft", "known_error": ""}, "notes": ["Coordinates of k are in the reciprocal axes of the conventional cell."], "caution": "The crystal's structure or ground state is in some doubt; see the notes after the results.", "values": {"band_gap_eV": 2.97, "gap_type": "direct", "valence_top_at": "Γ", "conduction_bottom_at": "Γ", "least_direct_gap_eV": 2.97, "band_gap_with_spin_orbit_eV": 2.97}, "structure": {"cell": {"a": 5.069, "b": 10.542, "c": 13.022, "beta": 92.07}, "sites": [["C", "2a", 0.0385, -0.0048, 0.0631], ["C", "2a", 0.0667, 0.9556, 0.9633], ["C", "2a", 0.0704, 0.4472, 0.2236], ["C", "2a", 0.098, 0.5004, 0.1175], ["C", "2a", 0.1687, 0, 0.7215], ["C", "2a", 0.1581, 0.5826, 0.9115], ["C", "2a", 0.2328, 0.9147, 0.6308], ["C", "2a", 0.2573, 0.3418, 0.6424], ["C", "2a", 0.3258, 0.2067, 0.6681], ["C", "2a", 0.2895, 0.5878, 0.0953], ["C", "2a", 0.3224, 0.6267, 0.994], ["C", "2a", 0.4014, 0.7077, 0.5924], ["C", "2a", 0.3022, 0.1953, 0.4022], ["H", "2a", 0.0585, 0.3523, 0.6087], ["H", "2a", 0.0655, 0.6609, 0.3179], ["H", "2a", 0.0494, 0.3445, 0.2177], ["H", "2a", 0.2185, 0.887, 0.9472], ["H", "2a", 0.3029, 0.6211, 0.6161], ["H", "2a", 0.2683, 0.3973, 0.7134], ["H", "2a", 0.2479, 0.4667, 0.2708], ["H", "2a", 0.2105, 0.2844, 0.4244], ["H", "2a", 0.3409, 0.9951, 0.7742], ["H", "2a", 0.3284, 0.6779, 0.8129], ["H", "2a", 0.4022, 0.3795, 0.5906], ["H", "2a", 0.3256, 0.7351, 0.5163], ["H", "2a", 0.2414, 0.1211, 0.4547], ["H", "2a", 0.4167, 0.6279, 0.1551], ["H", "2a", 0.231, 0.1701, 0.3247], ["O", "2a", 0.2017, 0.9422, 0.5412], ["O", "2a", 0.1795, 0.6171, 0.8144], ["O", "2a", 0.3247, 0.8037, 0.6663], ["O", "2a", 0.3132, 0.2427, 0.9542], ["O", "2a", 0.4339, 0.2479, 0.1155], ["O", "2a", 0.5566, 0.1678, 0.6717], ["N", "2a", 0.124, 0.1299, 0.6911], ["N", "2a", 0.4627, 0.2104, 0.025], ["Cl", "2a", 0.237, 0.9331, 0.1612]], "relaxed_in": "r²SCAN+rVV10", "starting_structure": "a measured one from the Crystallography Open Database"}, "ground_state": {"method": "r²SCAN+rVV10", "program": "dft", "energy_above_hull_meV_per_atom": 309, "band_gap_eV": 2.17, "magnetic_order": "none"}, "notes_on_the_results": {"notes": ["The conduction bands are as low at the zone-boundary point k = (0, 0, 0.5), to within 0.01 eV.", "Spin–orbit coupling doesn't change the gap in r²SCAN on this structure, and so is taken not to change HSE06's.", "The remaining notes are on the crystal's structure and ground state.", "The crystal's relaxation moved far from the starting structure."]}, "run_times": {"this_property": ["HSE06 single point with band energies (74 atoms, 20 k-points, bands at 6 k-points): 88 s on 32 vCPUs (Intel Xeon).", "r²SCAN single point, 2 runs (74 atoms): 17 s (16 k-points) and 54 s (72 k-points) on 16 vCPUs (Intel Xeon).", "r²SCAN single point with band energies, 2 runs (74 atoms, 16 k-points): 42 s (bands at 10 k-points) and 54 s (bands at 55 k-points) on 16 vCPUs (Intel Xeon).", "r²SCAN+SOC single point with band energies (74 atoms, 16 k-points, with a search for the band edges over many further k-points): 5.8 min on 16 vCPUs (Intel Xeon).", "Together these used 3.1 vCPU-hours.", "Of these, the runs added for a study of the band edges with spin–orbit coupling (methods run: r²SCAN, r²SCAN+SOC) used 2.3 vCPU-hours.", "A calculation may also rest on runs that weren't added for it."]}}